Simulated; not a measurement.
{"formula": "Ba3ZnSi2", "space_group": "P2_1/c", "property": "Bader charges", "method": {"name": "r²SCAN, with Bader's analysis of the density", "program": "our DFT code", "known_error": "In our tests on over 100 crystals, our DFT code's and VASP's mean charges of an element differed by 0.01 e in the median, and by about 0.3 e at most, in perchlorates, where our DFT code's match a calculation with all the electrons."}, "notes": ["Sites are numbered by element in the order of the structure's list, and are given only where an element's atoms differ by 0.05 e or more.", "A Bader charge is not an oxidation state: in a salt it's usually smaller, and in an alloy it also counts how the atoms share the space.", "Our own script averages the atoms' charges, and gives any maximum of the density on a bond between two like atoms of a non-metal or metalloid to those atoms."], "structure": {"cell": {"a": 8.002, "b": 11.314, "c": 10.596, "beta": 109.53}, "sites": [["Ba", "4e", 0.2068, 0.0245, 0.3872], ["Ba", "4e", 0.2463, 0.0638, 0.9784], ["Ba", "4e", 0.29, 0.7234, 0.1869], ["Zn", "4e", 0.2177, 0.1786, 0.6729], ["Si", "4e", 0.0312, 0.7068, 0.3774], ["Si", "4e", 0.4487, 0.0455, 0.7259]], "relaxed_in": "r²SCAN", "starting_structure": "a calculated one from the Alexandria database"}, "values": {"mean_charges_e": {"Ba": 1.23, "Zn": -0.52, "Si": -1.59}, "charges_of_unlike_sites_e": {"Ba1": 1.25, "Ba2": 1.25, "Ba3": 1.2}, "mean_basin_volumes_Å3": {"Ba": 34.1, "Zn": 30.7, "Si": 46.5}}, "ground_state": {"method": "r²SCAN", "program": "our DFT code", "energy_above_hull_meV_per_atom": 42, "magnetic_order": "none"}, "notes_on_the_results": {"notes": ["The remaining notes are on the crystal's structure and ground state.", "At its size, the gap in r²SCAN is typically 20 to 40% too narrow, by our tests, and can be under half the real one."]}, "run_times": {"this_property": ["Our DFT code, r²SCAN single point with Bader charges (24 atoms, 48 k-points): 26 s on 16 vCPUs (AMD EPYC)."]}}